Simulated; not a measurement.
{"formula": "ScNi5As", "space_group": "P4/mmm", "property": "optical response and colour of a metal", "method": {"name": "r²SCAN", "program": "dft", "known_error": "In our tests on 21 metals, its reflectance near 633 nm missed the measured one by 4 percentage points in the median, but by 19 to 28 in copper, TiN and AuAl₂, and in an earlier test by 38 in VN."}, "notes": ["The spectrum is that of independent particles, without local fields or spin–orbit coupling. The free electrons' damping isn't calculated, but taken as 0.1 eV. The transitions between bands are smeared by 0.1 eV, and their lifetimes, which would smooth peaks and dips, are left out.", "A reflectance is a flat surface's at normal incidence, and the colour is that of its mirror reflection in daylight. They and ε are means over polarisations. The film is free-standing and has that mean ε, and the sunlight is AM1.5G. The sphere is far smaller than the wavelength, and a value for a range is a mean over photon energy.", "The lowest plasmon is taken as the first energy at which ε₁ rises through zero with an ε₂ under 2, or under 5 if that zero is sharp. The strongest peak of energy loss can lie far higher. Over 8 eV ε₁ often grazes zero, so the plasmon can be many eV wide, and another zero could have counted. Its energy hasn't been tested against measurement."], "structure": {"cell": {"a": 3.698, "c": 6.509}, "sites": [["Sc", "1a", 0, 0, 0], ["Ni", "1c", 0.5, 0.5, 0], ["Ni", "4i", 0, 0.5, 0.284], ["As", "1d", 0.5, 0.5, 0.5]], "relaxed_in": "r²SCAN", "starting_structure": "a calculated one from the Alexandria database"}, "values": {"unscreened_plasma_energy_of_free_electrons_eV": 2.67, "least_unscreened_plasma_energy_over_polarisations_eV": 2.5, "polarisation_of_plasmon_and_onset": "along c", "lowest_plasmon_eV": 12.19, "interband_onset_eV": null, "reflectance_percent": {"450 nm": 52, "550 nm": 57, "633 nm": 65, "650 nm": 66}, "permittivity_at_633_nm": {"ε1": -9.3, "ε2": 27}, "interband_ε2": {"0.5 eV": 19, "0.75 eV": 27, "1 eV": 36, "1.25 eV": 53, "1.5 eV": 47, "2 eV": 25, "3 eV": 15, "5 eV": 7.7}, "plasmonic_quality_−ε1/ε2_at_633_nm": 0.34, "colour_CIELAB": {"L*": 81, "a*": 3, "b*": 6, "C*": 7}, "sunlight_absorbed_by_an_opaque_piece_percent": 40, "daylight_through_a_10_nm_film_percent": 21, "width_of_hyperbolic_range_eV": 0.0, "absorption_of_a_small_sphere_in_water_um2_per_um3": {"400 to 700 nm": 14, "700 to 1350 nm": 2.7}, "mean_interband_ε2_from_800_to_2500_nm": 38}, "ground_state": {"method": "r²SCAN", "program": "dft", "energy_above_hull_meV_per_atom": 135, "magnetic_order": "none"}, "notes_on_the_results": {"notes": ["The free electrons' plasma energy is 2.67 eV (2.5 across c and 3.0 along c). The plasmon is given for light polarised along c, where the crystal conducts best. That polarisation's ε₁ first rises through zero at 0.41 eV, but with an ε₂ of 22 that is too damped to count as a plasmon. The lowest zero that is sharp, or has little loss, is the plasmon at 12.19 eV.", "Up to 8 eV, the mean ε₂ of the transitions between bands has a local peak of 55 at 1.3 eV. For light polarised along c, the ε₂ of the transitions between bands is already over 1 at 0.3 eV, the lowest energy that is looked at, so no onset is given. A clear window, in which it stays under 1 just above the plasmon, is looked for only where the plasmon lies under 5 eV.", "The absorption of a small sphere of it in water has no strong, clear peak between 0.5 and 5 eV, but rises to 67 μm² per μm³ by 5 eV. The sphere's plasmon needs ε₁ near −3.5 and a small ε₂.", "From 4.12 eV to 4.51 eV, ε₁ is negative for one polarisation and positive for another, and that is the widest of several such stretches. But to count as hyperbolic it has to be larger in size than ε₂ in both, and no such range is 0.05 eV wide. Within that stretch it comes nearest at 4.32 eV, where ε is −2.2 + 13i across c and 1.6 + 11i along c."]}, "run_times": {"this_property": ["r²SCAN single point with independent-particle optics (7 atoms, 648 k-points, 324-point k-mesh for the optics, 118 bands, k·p interpolation between the k-points): 1.7 min on 4 vCPUs (Intel Xeon)."]}}